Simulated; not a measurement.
{"formula": "GdFeO3", "space_group": "Pnma", "property": "the phonon spectrum, its stability, and the vibrational entropy and zero-point energy", "method": {"name": "harmonic phonons, starting from the crystal as relaxed in r²SCAN+U (U = 2.5 eV on Fe)", "program": "dft", "settings": {"functional": "PBEsol"}, "run_in": "PBEsol", "as_run": ["The crystal was first relaxed again in that method, from 11.54 to 11.20 Å³ per atom. Its largest moment there is 6.77 μB, where r²SCAN+U gave 6.85.", "The LO–TO splitting is from Born charges and ε∞ found by perturbation theory with PBEsol."], "by_quantity": ["standard entropy: PBEsol, harmonic, at 298 K, on the crystal relaxed again in that", "heat capacity: PBEsol, harmonic, at constant volume, at 298 K, on the crystal relaxed again in that", "highest phonon at Γ without LO–TO splitting: PBEsol, harmonic, on the crystal relaxed again in that"], "in_general": "Force constants come from frozen waves, after relaxing the crystal again if the functional is another, and the LO–TO splitting from Born charges. Anharmonicity is left out, so a structure that heat keeps stable can have imaginary modes. Soft modes depend strongly on the cell, and therefore on the functional. Nine in ten simple crystals' entropies lie within 6% of measured ones (76 tests; CRC Handbook; Robie and Hemingway, 1995). The DFT code gives the forces and Born charges. Our own scripts find the force constants and frequencies at the calculated wavevectors. phonopy interpolates between them, and the scripts sum over its modes."}, "notes": ["Dispersion: every mode's frequency in cm⁻¹ along three lines from Γ, in the reciprocal axes of the conventional cell, up to the wave that doubles the primitive cell. A point with * is interpolated. At ζ = 0 the modes have the field of a long wave along that line."], "values": {"has_no_imaginary_phonon_by_PBEsol": true, "lowest_optical_phonon_at_Γ_(negative_if_imaginary)_by_PBEsol_in_cm⁻¹": 74, "highest_phonon_at_Γ_without_the_LO_shift_by_PBEsol_in_cm⁻¹": 558, "lowest_phonon_among_the_waves_that_double_the_cell_(negative_if_imaginary)_by_PBEsol_in_cm⁻¹": 50, "most_imaginary_phonon_(negative_or_0_if_there_is_none)_by_PBEsol_in_cm⁻¹": 0, "top_of_the_phonon_spectrum_by_PBEsol_in_cm⁻¹": 563, "mean_phonon_frequency_by_PBEsol_in_cm⁻¹": 295, "ratio_of_the_lowest_phonon_gap's_upper_edge_to_its_lower_(1_if_there_is_no_gap)_by_PBEsol": 1, "zero-point_energy_by_PBEsol_in_meV_per_atom": 54.9, "vibrational_entropy_at_298_K_by_PBEsol_in_J/(K·mol_of_atoms)": 22.6, "harmonic_heat_capacity_at_298_K_by_PBEsol_in_J/(K·mol_of_atoms)": 20.6}, "structure": {"cell": {"a": 5.619, "b": 7.684, "c": 5.348}, "sites": [["Gd", "4c", 0.0638, 0.25, 0.4832], ["Fe", "4a", 0, 0, 0], ["O", "4c", 0.4653, 0.25, 0.604], ["O", "8d", 0.1988, 0.554, 0.6968]], "relaxed_in": "r²SCAN+U (U = 2.5 eV on Fe)", "starting_structure": "a measured one from the Crystallography Open Database"}, "notes_on_the_results": {"notes": ["Harmonic phonons with PBEsol, by frozen waves at 8 distinct wavevectors, interpolated by phonopy from a superlattice that is at least 10 Å across. The crystal was first relaxed again in that method, from 11.54 to 11.20 Å³ per atom. Its largest moment there is 6.77 μB, where r²SCAN+U gave 6.85. With its moments it has less symmetry than is printed, which can split modes. The LO–TO splitting is from Born charges and ε∞ found by perturbation theory with PBEsol.", "Structure in PBEsol: {\"group\": \"Pnma\", \"cell\": {\"a\": 5.616, \"b\": 7.566, \"c\": 5.27}, \"sites\": [[\"Gd\", \"4c\", 0.0696, 0.25, 0.481], [\"Fe\", \"4a\", 0, 0, 0], [\"O\", \"4c\", 0.4662, 0.25, 0.6042], [\"O\", \"8d\", 0.1965, 0.5536, 0.6949]]} Neighbours: Gd has 8 O at 2.26 to 2.66 Å [1 more O at 3.14 Å]. Fe has 6 O (2 at 1.98, 2 at 1.99 and 2 at 2.03 Å) [FeO₆ octahedron]. O1 has 2 Fe at 1.98 Å (146° apart) and 2 Gd at 2.26 and 2.32 Å. O2 has 2 Fe at 1.99 and 2.03 Å (146° apart) and 3 Gd (1 at 2.30, 1 at 2.49 and 1 at 2.66 Å). The shortest Gd–Fe distance is 3.07 Å, Gd–Gd 3.72 Å and Fe–Fe 3.78 Å.", "Stability: no mode is imaginary at the wavevectors that were calculated, and the interpolation finds none between them, though it can miss a weak instability to a uniform strain.", "At Γ the optical modes are at 74, 82, 90, 103, 107, 125, 133, 136, 141, 149, 152, 155, 160, 167, 167, 186, 200, 205, 208, 246, 247, 254, 263, 265, 271, 274, 285, 300, 304, 305, 313, 317, 322, 322, 328, 335, 342, 355, 356, 367, 390, 391, 440, 459, 461, 464, 466, 467, 488, 490, 501, 508, 510, 511, 514, 523 and 558 cm⁻¹. That is without the field of a longitudinal wave, which raises no mode above the highest. The whole spectrum's top is 563 cm⁻¹.", "On the zone's boundary, where a wave doubles the cell, the lowest mode at each point is 50 cm⁻¹ at q = (1/2, 0, 1/2), 60 cm⁻¹ at q = (0, 0, 1/2), 63 cm⁻¹ at q = (0, 1/2, 0), 65 cm⁻¹ at q = (1/2, 0, 0), 67 cm⁻¹ at q = (1/2, 1/2, 0), 69 cm⁻¹ at q = (0, 1/2, 1/2) and 71 cm⁻¹ at q = (1/2, 1/2, 1/2). The softest has 79% of its kinetic energy on Gd and 13% on Fe. Gd moves furthest. Here q is in the reciprocal axes of the conventional cell.", "The spectrum has no gap wider than 6 cm⁻¹.", "The mean frequency is 295 cm⁻¹. By element it is 123 for Gd, 221 for Fe and 377 for O. At 298 K the root-mean-square displacement along one axis, averaged over all directions, is 0.076 Å for Gd, 0.076 Å for Fe and 0.082 Å for O.", "The zero-point energy is 54.9 meV per atom, and the vibrational free energy, with it, is 22 meV per atom at 298 K, −75 at 600 K and −262 at 1000 K. At 298 K the entropy is 22.6 and the heat capacity at constant volume 20.6 J/(K·mol of atoms), which is 83% of 3R. These leave out anharmonicity, thermal expansion and the spins' part.", "Along (ζ, 0, 0), ζ = 0: 0 (×3), 74, 82, 90, 103, 107, 125, 133, 136, 141, 149, 152, 155, 167, 167, 170, 186, 200, 205, 242, 246, 247, 254, 263, 271, 274, 285, 300, 304, 305, 313, 317, 322, 322, 328, 335, 342, 355, 356, 367, 370, 391, 438, 440, 459, 461, 464, 466, 467, 490, 500, 508, 510, 511, 514, 523, 528, 558; ζ = 1/4*: 38, 51, 76, 76, 78, 97, 103, 107, 108, 111, 128, 133, 149, 151, 169, 179, 182, 183, 200, 207, 220, 235, 241, 249, 251, 258, 262, 266, 273, 302, 303, 309, 312, 312, 321, 326, 331, 337, 350, 365, 372, 374, 382, 393, 430, 433, 444, 449, 455, 466, 486, 493, 496, 506, 508, 511, 527, 529, 530, 558; ζ = 1/2: 65 (×2), 76 (×2), 93 (×2), 96 (×2), 115 (×2), 120 (×2), 148 (×2), 192 (×2), 213 (×2), 214 (×2), 217 (×2), 230 (×2), 247 (×2), 263 (×2), 286 (×2), 298 (×2), 310 (×2), 324 (×2), 336 (×2), 375 (×2), 388 (×2), 408 (×2), 416 (×2), 421 (×2), 462 (×2), 491 (×2), 503 (×2), 509 (×2), 533 (×2), 548 (×2).", "Along (0, ζ, 0), ζ = 0: 0 (×3), 74, 82, 90, 103, 107, 125, 133, 136, 141, 149, 155, 160, 167, 167, 175, 186, 200, 208, 242, 246, 247, 254, 265, 267, 271, 274, 285, 300, 304, 305, 318, 322, 322, 328, 335, 342, 355, 356, 367, 390, 391, 416, 440, 459, 461, 466, 466, 467, 488, 490, 501, 508, 511, 514, 523, 551, 558; ζ = 1/4*: 34, 39, 60, 77, 84, 97, 98, 99, 119, 120, 136, 142, 145, 156, 160, 165, 171, 185, 187, 209, 210, 241, 243, 247, 248, 261, 269, 269, 273, 291, 292, 299, 305, 314, 315, 328, 328, 338, 340, 359, 365, 370, 382, 401, 427, 441, 447, 454, 457, 475, 476, 480, 483, 497, 508, 510, 519, 541, 546, 559; ζ = 1/2: 63 (×2), 72 (×2), 89 (×2), 107 (×2), 119 (×2), 120 (×2), 154 (×2), 162 (×2), 180 (×2), 203 (×2), 230 (×2), 239 (×2), 255 (×2), 273 (×2), 277 (×2), 300 (×2), 301 (×2), 315 (×2), 337 (×2), 354 (×2), 369 (×2), 405 (×2), 422 (×2), 447 (×2), 467 (×2), 487 (×2), 488 (×2), 501 (×2), 533 (×2), 556 (×2).", "Along (0, 0, ζ), ζ = 0: 0 (×3), 74, 82, 91, 103, 107, 125, 133, 136, 141, 149, 152, 155, 160, 167, 169, 200, 205, 208, 237, 246, 247, 263, 265, 271, 274, 285, 287, 303, 305, 305, 313, 318, 322, 328, 328, 335, 342, 355, 367, 390, 391, 440, 458, 459, 461, 464, 466, 473, 488, 490, 501, 508, 510, 511, 523, 537, 558; ζ = 1/4*: 38, 46, 77, 81, 82, 88, 90, 104, 108, 108, 117, 142, 147, 158, 166, 171, 188, 191, 211, 213, 216, 222, 240, 247, 257, 258, 268, 270, 281, 288, 294, 294, 300, 320, 323, 324, 338, 343, 347, 355, 360, 374, 380, 385, 425, 428, 432, 439, 451, 474, 484, 493, 501, 506, 508, 518, 531, 537, 541, 560; ζ = 1/2: 60 (×2), 72 (×2), 79 (×2), 90 (×2), 104 (×2), 135 (×2), 151 (×2), 191 (×2), 202 (×2), 209 (×2), 226 (×2), 230 (×2), 250 (×2), 274 (×2), 275 (×2), 294 (×2), 302 (×2), 339 (×2), 345 (×2), 361 (×2), 368 (×2), 396 (×2), 402 (×2), 419 (×2), 451 (×2), 497 (×2), 502 (×2), 522 (×2), 543 (×2), 557 (×2)."]}, "run_times": {"this_calculation": ["PBEsol single point (20 atoms, 36 k-points, spin-polarised): 26 s on 4 vCPUs (AMD EPYC).", "PBEsol single point, 139 runs (spin-polarised): from 42 s (20 atoms, 192 k-points) to 20 min (40 atoms, 128 k-points) on 16 vCPUs, summing to 13 h.", "PBEsol relaxation (20 atoms, 90 k-points, spin-polarised, 11 steps): 2.9 min on 16 vCPUs (AMD EPYC).", "PBEsol single point with band energies, 2 runs (20 atoms, 180 k-points, spin-polarised): 60 s (bands at 15 k-points) and 75 s (bands at 166 k-points) on 16 vCPUs (AMD EPYC).", "PBEsol DFPT permittivity and Born charges with their ground state (20 atoms, 180 k-points, 1,680-point k-mesh for the field's response in a reduced basis, spin-polarised): 13 min on 32 vCPUs (AMD EPYC).", "phonopy, phonon spectrum and thermal properties from given force constants (20 atoms): 5 s on 4 vCPUs (AMD EPYC).", "phonopy, phonon dispersion from given force constants (20 atoms): 2 s on 4 vCPUs (AMD EPYC).", "Together these used 219 vCPU-hours."]}}